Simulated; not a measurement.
{"formula": "K2Ni(H2P2O7)2·2H2O", "space_group": "P-1", "property": "electronic permittivity and Born charges", "method": {"name": "HSE06 perturbation theory, with the ions held, on the structure from r²SCAN+U (U = 2.4 eV on Ni), in its magnetic order", "program": "dft", "known_error": "In our tests of HSE06 on 15 magnetic insulators, beside four in which it gave no value or didn't finish, the electronic permittivity was typically 6% from the measured one, and no crystal's mean error was much over 10%, except in two compounds of Eu, whose values were 20 and 51% too high, but no tested crystal was molecular or hydrogen-bonded."}, "notes": ["The indices and the reflectance, at normal incidence, hold well below the gap and above the vibrations, and the polarisability is by Clausius and Mossotti's relation. A single permittivity is a mean over directions, and the single index and the reflectance follow from the mean electronic permittivity. The principal indices are listed lowest first, and the birefringence is their spread.", "Tensors have x along a and y in the plane of a and b, and a Born tensor is that of the atom at its site's listed position, with a row for each direction of the field. An element's sites are numbered in the structure's order.", "The structure's stability wasn't tested in HSE06.", "The remaining notes are on the crystal's structure and ground state.", "In our tests on oxides of divalent Mn or Ni, the gap in r²SCAN with a U was mostly too narrow, by up to 1.8 eV.", "r²SCAN+U can choose the wrong magnetic order, or give one to a crystal that really has none."], "caution": "The crystal's structure or ground state is in some doubt; see the notes after the results.", "structure": {"cell": {"a": 6.833, "b": 7.327, "c": 7.521, "alpha": 80.52, "beta": 72.33, "gamma": 83.08}, "sites": [["K", "2i", 0.3889, 0.7633, 0.201], ["Ni", "1a", 0, 0, 0], ["H", "2i", 0.114, 0.3113, 0.7875], ["H", "2i", 0.1276, 0.1712, 0.6461], ["H", "2i", 0.2509, 0.4536, 0.0328], ["H", "2i", 0.4449, 0.2249, 0.4276], ["P", "2i", 0.1761, 0.2231, 0.2553], ["P", "2i", 0.252, 0.6884, 0.7402], ["O", "2i", 0.0485, 0.2062, 0.7699], ["O", "2i", 0.0655, 0.7339, 0.6463], ["O", "2i", 0.2046, 0.1052, 0.1023], ["O", "2i", 0.244, 0.8278, 0.8682], ["O", "2i", 0.243, 0.4887, 0.8326], ["O", "2i", 0.2631, 0.1411, 0.4143], ["O", "2i", 0.266, 0.4158, 0.1661], ["O", "2i", 0.4374, 0.71, 0.5581]], "relaxed_in": "r²SCAN+U (U = 2.4 eV on Ni)", "starting_structure": "a measured one from the Crystallography Open Database"}, "values": {"electronic_permittivity": 2.28, "refractive_index": 1.51, "principal_refractive_indices": [1.494, 1.504, 1.531], "birefringence": 0.037, "reflectance_below_the_gap": 0.041, "electronic_polarisability_Å3_per_formula_unit": 25.2, "electronic_permittivity_tensor": [[2.3, 0.03, 0.04], [0.03, 2.25, 0.01], [0.04, 0.01, 2.29]], "born_charges_e": [{"site": "K", "mean": 1.23, "tensor": [[1.25, -0.08, 0.03], [-0.08, 1.24, 0.03], [0.05, 0.01, 1.2]]}, {"site": "Ni", "mean": 2.07, "tensor": [[1.79, 0.09, 0.09], [0.08, 2.36, 0.26], [0.1, 0.21, 2.07]]}, {"site": "H1", "mean": 0.59, "tensor": [[0.54, 0.31, 0.1], [0.4, 0.92, 0.17], [0.08, 0.1, 0.31]]}, {"site": "H2", "mean": 0.63, "tensor": [[0.31, -0.02, 0.01], [-0.03, 0.35, 0.14], [-0.12, 0.29, 1.22]]}, {"site": "H3", "mean": 0.8, "tensor": [[0.4, -0.06, 0.3], [-0.22, 0.43, -0.66], [0.41, -0.2, 1.58]]}, {"site": "H4", "mean": 0.91, "tensor": [[1.91, 0.72, 0.1], [0.39, 0.48, 0.03], [-0.01, -0.02, 0.32]]}, {"site": "P1", "mean": 3.3, "tensor": [[3.63, -0.09, 0.23], [0.08, 3.07, 0.17], [0.32, -0.29, 3.2]]}, {"site": "P2", "mean": 3.36, "tensor": [[3.53, -0.2, -0.18], [-0.01, 3.5, -0.18], [-0.17, -0.12, 3.05]]}, {"site": "O1", "mean": -1.09, "tensor": [[-0.76, -0.15, -0.08], [-0.17, -1.16, 0.01], [0.01, -0.06, -1.33]]}, {"site": "O2", "mean": -1.65, "tensor": [[-2.84, 0.48, -0.02], [0.41, -0.99, -0.04], [-0.06, 0.01, -1.11]]}, {"site": "O3", "mean": -1.47, "tensor": [[-1.35, -0.24, -0.3], [-0.31, -1.61, -0.56], [-0.31, -0.4, -1.44]]}, {"site": "O4", "mean": -1.46, "tensor": [[-1.2, 0.06, 0.01], [0.06, -1.8, -0.56], [0, -0.55, -1.38]]}, {"site": "O5", "mean": -1.62, "tensor": [[-1.17, 0, -0.16], [-0.1, -2.09, 0.6], [-0.15, 0.4, -1.61]]}, {"site": "O6", "mean": -1.64, "tensor": [[-2.01, -0.11, -0.62], [-0.08, -1.01, 0.03], [-0.4, 0.14, -1.89]]}, {"site": "O7", "mean": -1.43, "tensor": [[-1.09, -0.28, -0.05], [-0.16, -1.56, 0.67], [-0.12, 0.55, -1.65]]}, {"site": "O8", "mean": -1.49, "tensor": [[-2.05, -0.37, 0.58], [-0.22, -0.93, 0.02], [0.42, 0.03, -1.51]]}]}, "ground_state": {"method": "r²SCAN+U", "program": "dft", "energy_above_hull_meV_per_atom": 0, "magnetic_order": "ferromagnetic", "kind_of_order_is_decided_in_this_method": false}, "notes_on_the_results": {"notes": ["The remaining notes are on the crystal's structure and ground state.", "The magnetic order is undecided, since the lowest states are too close to rank with confidence."]}, "run_times": {"this_property": ["HSE06 single point (31 atoms, 8 k-points, spin-polarised): 31 s on 16 vCPUs (AMD EPYC).", "HSE06 DFPT permittivity and Born charges with their ground state (31 atoms, 8 k-points, further k-points of its own for the field's response, spin-polarised): 8.4 min on 16 vCPUs (AMD EPYC).", "Together these used 2.4 vCPU-hours."]}}